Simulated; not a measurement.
{"formula": "Ba8In8O19", "space_group": "Cm", "property": "surface energy and band edges", "of": {"face": "(1 1 0)", "terminations": ["Ba, with O at 0.12 Å and InO at 0.71 Å beneath it as cut", "Ba, with O at 0.24 Å and In2O3 at 0.99 Å beneath it as cut"]}, "method": {"name": "r²SCAN on a slab, with HSE06 for the band edges that are marked so", "program": "dft", "known_error": "In our tests on ten faces, ionisation energies were on average 0.4 eV off in HSE06 and 0.8 in r²SCAN, and up to 1.1 and 1.7 too low (MgO), and seven faces' affinities 0.3 and 0.4 eV off on average, and up to 0.9 and 1.2; the surface energy is untested."}, "notes": ["The band edges are the crystal's own, and leave out the face's states in the gap, which either side may hold.", "The cut parts a slightly buckled plane of atoms, and a face that ends in the whole plane can have very different values.", "The cut breaks 13.8 Ba–O (2.65 to 3.19 Å) and 6.3 In–O (2.09 to 2.30 Å) bonds per nm², for the two new faces together.", "The slab's two sides differ, so its energy and stress are their means, and any pair of numbers is in the order of the terminations.", "The slab is bare and stoichiometric. A learned potential (PET-OMat) chose its cut and starting positions, from which r²SCAN relaxed it, with its middle held. A reconstruction may have been missed.", "The remaining notes are on the crystal's structure and ground state.", "The gap of an oxide of Zn, Cd, In or tetravalent Sn in r²SCAN is often half the real one."], "caution": "Some of these results are doubtful; see the notes after them.", "structure": {"cell": {"a": 8.632, "b": 16.593, "c": 8.498, "beta": 91.66}, "sites": [["Ba", "4b", 0, 0.1372, 0], ["Ba", "4b", -0.0008, 0.36, 0.5024], ["Ba", "4b", 0.0183, 0.3614, 0.9884], ["Ba", "4b", 0.0235, 0.1454, 0.4871], ["In", "2a", 0.2398, 0, 0.7801], ["In", "2a", 0.3007, 0, 0.2261], ["In", "2a", 0.7503, 0, 0.3308], ["In", "2a", 0.8013, 0, 0.6852], ["In", "4b", 0.2585, 0.2526, 0.2419], ["In", "4b", 0.2576, 0.2527, 0.7441], ["O", "2a", 0.0053, 0, 0.8278], ["O", "2a", 0.365, 0, 0.9926], ["O", "2a", 0.5077, 0, 0.3554], ["O", "4b", 0.0074, 0.2412, 0.7469], ["O", "4b", 0.008, 0.2595, 0.2471], ["O", "4b", 0.2162, 0.1133, 0.2605], ["O", "4b", 0.2198, 0.3883, 0.7602], ["O", "4b", 0.2604, 0.2583, 0.4926], ["O", "4b", 0.2619, 0.243, 0.9933], ["O", "4b", 0.275, 0.1144, 0.702], ["O", "4b", 0.2832, 0.39, 0.2181]], "relaxed_in": "r²SCAN", "starting_structure": "a calculated one from the Materials Project", "slab": {"atoms": 105, "thickness_A": 23.0, "surface_cell": {"a": 8.5, "b": 9.35, "gamma": 90.8}}}, "values": {"mean_surface_energy_J_per_m2": 0.99, "ionisation_energy_eV": [3.62, 3.82], "electron_affinity_eV": [1.76, 1.96], "ionisation_energy_hse06_eV": [3.93, 4.18], "electron_affinity_hse06_eV": [1.41, 1.67], "empty_surface_states_below_conduction_bottom_eV": 0.34, "mean_tensile_surface_stress_averaged_over_directions_N_per_m": 0.0, "outer_atoms_move_out_from_slab_middle_A": [{"Ba": -0.13}, {"Ba": 0.1}]}, "ground_state": {"method": "r²SCAN", "program": "dft", "energy_above_hull_meV_per_atom": 15, "magnetic_order": "none"}, "notes_on_the_results": {"notes": ["Another cut of this face, which the learned potential puts about as low or lower, wasn't calculated to the end or failed a check."]}, "run_times": {"this_property": ["The learned potential PET-OMat, first guess at the structure, which DFT may not use (35 atoms): 10 s on 4 vCPUs (AMD EPYC).", "The learned potential PET-OMat, screening and relaxations of candidate slabs, 5 runs: from 75 s (at most 128 atoms, 1 face) to 5.3 min (at most 128 atoms, 12 faces) on 16 vCPUs, summing to 16 min.", "r²SCAN single point, 22 runs: from 13 s (35 atoms, 3×3×3 k-mesh) to 10 min (105 atoms, 42 k-points, cell with vacuum) on 16 vCPUs, summing to 58 min.", "r²SCAN single point, 3 runs: from 20 s (35 atoms, 3×3×3 k-mesh) to 42 s (70 atoms, 9 k-points, cell with vacuum) on 16 vCPUs (AMD EPYC), summing to 86 s.", "r²SCAN single point (35 atoms, 336 k-points): 9 s on one H100 GPU.", "r²SCAN relaxation in a fixed cell (70 atoms, 4 k-points, cell with vacuum, 6 steps): 37 s on 16 vCPUs (AMD EPYC).", "r²SCAN relaxation in a fixed cell, 3 runs (4 k-points, cell with vacuum): from 42 s (70 atoms, 6 steps) to 1.9 min (105 atoms, 7 steps) on 16 vCPUs (AMD EPYC), summing to 4.0 min.", "r²SCAN single point with band energies, 3 runs: from 16 s (35 atoms, 3×3×3 k-mesh, bands at 1 k-point) to 3.6 min (105 atoms, 9 k-points, bands at 20 k-points, cell with vacuum) on 16 vCPUs (AMD EPYC), summing to 7.2 min.", "r²SCAN single point with band energies (35 atoms, 20 k-points, bands at 1 k-point): 34 s on 4 vCPUs (AMD EPYC).", "HSE06 single point with band energies (35 atoms, 3×3×3 k-mesh, bands at 3 k-points): 50 s on 32 vCPUs (Intel Xeon).", "HSE06 single point, 2 runs (70 atoms, 4 k-points, cell with vacuum): 1.8 to 2.4 min each on 16 vCPUs.", "Together these used 25 vCPU-hours and 9 s of an H100.", "These runs were for 7 cuts of its faces together."]}}